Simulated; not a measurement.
{"formula": "La2Cu2Zn", "space_group": "C2/c", "property": "relaxed structure and formation energy", "method": {"name": "r²SCAN", "program": "dft", "known_error": "On alloys and other crystals with few anions or none in our tests, it missed measured formation enthalpies by 0.05 eV per atom and volumes by 1.5% on average. Its competing phases and elements may have used any of our builds. Put on one zero, their energies agreed within 0.13 meV per atom in nine of ten, but about one magnetic run in fifty ended in another state."}, "notes": ["A learned potential took the relaxation's first steps, and DFT finished it. No distortion of lower symmetry was looked for, except any that an order of spins or orbitals brings, so the crystal may be unstable against one.", "The hull is built from a list of measured and predicted phases of these elements, in the same method. Most of those were relaxed by a learned potential and then loosely by DFT, which in a few left the potential's cell as it was.", "In our tests the cohesive energies of 22 transition metals missed by 0.4 eV per atom on average, and a compound carries its elements' errors in proportion.", "The states at the Fermi level are averaged over about 0.1 eV.", "The formation energy is relative to double hcp La, fcc Cu and hcp Zn."], "structure": {"cell": {"a": 9.689, "b": 5.703, "c": 8.201, "beta": 103.91}, "sites": [["La", "8f", 0.148, 0.1584, 0.1464], ["Cu", "8f", 0.1372, 0.3593, 0.5016], ["Zn", "4e", 0, 0.6447, 0.25]], "relaxed_in": "r²SCAN", "before_relaxation": {"source": "a calculated one from the Alexandria database", "space_group": "C2/c", "cell": {"a": 9.904, "b": 5.703, "c": 8.166, "beta": 104.08}, "sites": [["La", "8f", 0.1483, 0.1554, 0.1471], ["Cu", "8f", 0.1363, 0.3573, 0.5008], ["Zn", "4e", 0, 0.6481, 0.25]]}}, "values": {"formation_energy_eV_per_atom": -0.205, "energy_above_hull_meV_per_atom": 43, "cohesive_energy_eV_per_atom": 3.63, "band_gap_eV": 0.0, "states_at_fermi_level_per_eV_per_atom": 0.83, "unenhanced_sommerfeld_coefficient_mJ_per_K2_per_mol_of_atoms": 1.96, "density_g_per_cm3": 7.1, "volume_Å3_per_atom": 21.99, "magnetic_order": "none", "dimensions_of_bonding": 3, "is_polar": false, "nearest_neighbours_Å": {"Cu–Cu": 2.52, "Cu–Zn": 2.69, "La–Cu": 2.97}, "neighbours": {"La": "6 Cu at 2.97 to 3.17 Å, 4 Zn at 3.31 to 3.46 Å and 5 La at 3.61 to 3.73 Å", "Cu": "2 Cu at 2.52 and 3.10 Å, 2 Zn at 2.69 and 2.71 Å and 6 La at 2.97 to 3.17 Å", "Zn": "4 Cu (2 at 2.69 and 2 at 2.71 Å) and 8 La at 3.31 to 3.46 Å"}, "lowest_mixture_of_other_formulas": [{"formula": "LaCu2", "space_group": "P6/mmm", "share_of_atoms": 0.6, "formation_energy_eV_per_atom": -0.195, "structure_is_from": "the Materials Project"}, {"formula": "LaZn", "space_group": "Pm-3m", "share_of_atoms": 0.4, "formation_energy_eV_per_atom": -0.329, "structure_is_from": "the Materials Project"}], "energy_above_that_mixture_meV_per_atom": 43}, "notes_on_the_results": {"notes": ["Another structure of this formula, one from Alexandria in space group Immm, lies 12 meV per atom below the crystal. That structure has a formation energy of −0.217 eV per atom and 21.8 Å³ per atom, and is listed with 5 atoms in its primitive cell. On its own mesh of k-points, that structure's gap is zero in r²SCAN.", "No lower state came from starting with parallel or opposed spins."]}, "run_times": {"relaxation_and_ground_state": ["The learned potential PET-MAD, first guess at the structure, which DFT may not use (10 atoms): 10 s on 4 vCPUs (AMD EPYC).", "r²SCAN single point, 3 runs (10 atoms): from 26 s (180 k-points, light settings) to 29 s (48 k-points, spin-polarised) on 4 vCPUs (Intel Xeon), summing to 81 s.", "r²SCAN single point, 14 runs: from 13 s (10 atoms, 180 k-points, spin-polarised, light settings) to 54 s (20 atoms, 90 k-points, spin-polarised, light settings) on 16 vCPUs, summing to 6.6 min.", "r²SCAN relaxation (10 atoms, 192 k-points, 6 steps): 32 s on 16 vCPUs (Intel Xeon).", "r²SCAN single point with band energies (10 atoms, 196 k-points, bands at 297 k-points): 31 s on 16 vCPUs (Intel Xeon).", "Together these used 2.1 vCPU-hours."]}}